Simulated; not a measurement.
{"formula": "As2S3", "space_group": "P-1", "property": "point defect", "of": {"defect": "Mg on As's site", "site": ["As", "2i", 0.0648, 0.1369, 0.3318]}, "method": {"name": "HSE06 supercell at one k-point, with the atoms held where r²SCAN+rVV10 left them after a search in PBEsol, and corrected for its size", "program": "VASP 6.6.1, with our DFT code for the band gap and the permittivities, and pydefect 0.10.1 for the correction", "known_error": "Only two deep acceptors' levels were checked, which were 0.06 and 0.13 eV deeper than measured."}, "notes": ["The remaining notes are on the crystal's structure and ground state.", "A real form can lie above another if it is made at high pressure or temperature. DFT can also misrank two forms, as r²SCAN puts rutile above anatase, and hcp Co above bcc.", "The gap in r²SCAN+rVV10 is typically 20 to 30% too narrow, by our tests."], "caution": "Some of these results are doubtful; see the notes after them.", "structure": {"cell": {"a": 5.759, "b": 8.807, "c": 10.266, "alpha": 77.9, "beta": 76.19, "gamma": 89.85}, "sites": [["As", "2i", 0.0648, 0.1369, 0.3318], ["As", "2i", 0.1881, 0.8271, 0.1626], ["As", "2i", 0.3766, 0.6764, 0.8339], ["As", "2i", 0.3911, 0.3616, 0.6723], ["S", "2i", 0.0543, 0.2759, 0.6262], ["S", "2i", 0.0985, 0.0804, 0.1213], ["S", "2i", 0.2475, 0.4236, 0.881], ["S", "2i", 0.2427, 0.3802, 0.2523], ["S", "2i", 0.311, 0.7761, 0.6228], ["S", "2i", 0.4986, 0.1182, 0.7556]], "relaxed_in": "r²SCAN+rVV10", "starting_structure": "a measured one from the Crystallography Open Database"}, "values": {"host_band_gap_eV": 2.64, "stable_charges": [1, -1], "transition_levels": [{"charges": "+1/-1", "above_valence_band_eV": 1.07, "below_conduction_band_eV": 1.57}]}, "ground_state": {"method": "r²SCAN+rVV10", "program": "our DFT code", "energy_above_hull_meV_per_atom": 6, "magnetic_order": "none"}, "notes_on_the_results": {"notes": ["Charges from +1 to −1 were calculated, in a supercell of 60 atoms whose images lie 10.5 Å apart. There, at one mean-value k-point, away from Γ, VASP relaxed ten defect structures with PBEsol, and then, with r²SCAN+rVV10, the best at each charge that the defect held. A relaxation stops, often at its first step in the second functional, once it is predicted to gain under 4 meV more in the first or 8 meV in the second, and that gain is counted. One that runs out of steps may have up to 50 meV left. The size correction (after Kumagai and Oba) uses a static permittivity of 5.6 to 9.5 by axis. Of three sites it is on the one that is lowest at a charge of −1, by 0.13 and 0.16 eV in PBEsol. Its other charges were started only there, and on another site its levels may differ. Of the four sites that As has, only three were calculated.", "VASP then ran HSE06 on four of the defect's structures and on the perfect cell, with the atoms held. Those are the states that were stable in r²SCAN or might become so, and the hybrid hasn't tested any other charge. The valence-band top is the perfect cell's highest level, moved by r²SCAN's step from its k-point to the true top, and the gap of 2.6 eV is HSE06's by our DFT code.", "As the Fermi level rises through the gap, the defect's charge goes from +1 to −1. (+1/−1) lies 1.07 eV above the valence-band top and 1.57 eV below the conduction-band bottom. It takes more than one electron at once (negative U), and there the charge 0 lies 0.54 eV higher.", "Counting from the valence-band top, the study from r²SCAN+rVV10's energies, in the same gap, has (+1/−1) at 0.97 eV.", "At a charge of −1, it has 3 S at 2.40 Å, where As had 3 S at 2.28 Å. At a charge of +1, it has 4 S at 2.38 to 2.59 Å, where As had 3 S at 2.28 Å (of which 2 S are now 3.76 to 4.00 Å away), and lies 3.0 Å off the site, and one S atom has moved 1.5 Å towards the defect's site.", "At a charge of +1 it has moved so far that it is really an interstitial beside a vacancy. This Mg has no valence electron left to give once the defect's charge is −1, so at +1 the further holes are on the host's atoms, some of which may have formed a new bond. Only the nearest neighbours are listed, so longer bonds may be left out.", "HSE06 often makes so wide a gap too narrow, by a few tenths of an eV or, in the widest, by over 2 eV, so levels may lie further from one edge or both than is given, and one just inside the true gap may be missed.", "The remaining notes are on the crystal's structure and ground state.", "The crystal lies 6 meV per atom above another structure of this formula, a measured one (COD 9008211) in space group P2_1/c."]}, "run_times": {"this_property": ["Our DFT code, r²SCAN single point (20 atoms, 24 k-points): 14 s on 4 vCPUs (AMD EPYC).", "Our DFT code, r²SCAN single point (20 atoms, 84 k-points): 11 s on 16 vCPUs (AMD EPYC).", "Our DFT code, r²SCAN single point with band energies, 4 runs (20 atoms): from 8 s (24 k-points, bands at 30 k-points) to 17 s (24 k-points, bands at 85 k-points) on 16 vCPUs (AMD EPYC), summing to 44 s.", "Our DFT code, HSE06 single point with band energies (20 atoms, 24 k-points, bands at 3 k-points): 2.2 min on 32 vCPUs (AMD EPYC).", "Our DFT code, r²SCAN DFPT Γ-point phonons, permittivity and Born charges with their ground state (20 atoms, 36 k-points, further k-points of its own for the field's response): 1.7 min on 16 vCPUs (AMD EPYC).", "pydefect, finite-size charge corrections, 17 runs: 2 to 5 s each on 4 vCPUs, summing to 41 s.", "Its runs, timed or not, include those on the perfect crystal, and the semilocal search for the defect's structures."]}}